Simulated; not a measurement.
{"material": "amorphous Nb₀.₇Y₀.₃O₂.₂ on InGaAs₂", "family": "amorphous insulators on silicon, germanium and other cubic channels", "design": {"channel": "InGaAs2", "host": "Nb", "guest": "Y", "share": 0.3, "nitrogen": 0}, "what": "one periodic stack of amorphous Nb₀.₇Y₀.₃O₂.₂ and InGaAs₂(001), with two interfaces", "formula": "Ga24In24Nb28Y12As40O100", "method": "A stack is periodic, with two abrupt interfaces on InGaAs₂(001), and has no native oxide, interlayer, hydrogen or fixed charge. Both of the channel's faces end in Ga and In. The insulator has just enough extra anions to take the electrons of the faces' cut bonds. The channel is an unstrained, ordered cell of eight atoms, and not a random alloy. The insulator was melted and quenched between the faces by the learned potential PET-MAD, with every mass set to 25 u, under restraints that keep the channel whole, its back bonds free of anions, the anions apart and the film unpolarised. Then r²SCAN relaxed it for up to about eight steps at one k-point, with the channel's inner planes held, and lined up the two sides by the potentials at their atoms. The insulator's edges are medians over 6 cells of the glass alone, which PET-MAD quenched and r²SCAN relaxed. They are from PBE0 with 1/ε∞ of exact exchange, in one snapshot of PET-MAD's zero-point and 300 K vibrations. The channel's edges are HSE06's at r²SCAN's lattice, with the valence edge raised as spin–orbit coupling raises r²SCAN's. The code is our DFT code, but for the channel's lattice and spin–orbit shift and the glass's ε∞, which are VASP's.", "check_against_measurements": {"summary": "This method failed its check, against internal photoemission from one group on 12 channels and photoemission from seven groups on silicon. Between channels, a change in the insulator's conduction edge over the channel's valence edge was 0.68 eV off (root mean square), where 0.5 was allowed and predicting no change gives 0.70. A change of insulator was 0.69 eV off for electrons, against 0.64, and 0.87 for holes, against 0.92. Without silica, both were about twice as far off as predicting no change. Against internal photoemission, the conduction edges of insulators other than silica lay 0.5 eV too low on silicon, on average, and 0.5 eV too high on germanium. Barriers for holes were 0.7 eV too high on average, and Al₂O₃'s and HfO₂'s on silicon 0.9 to 2.3 eV too high. Nine of the alloy channels weren't compared, SiGe among them. The channel's gap, which the barrier for electrons subtracts, is unchecked, as are the density, the permittivity and the bonds.", "properties": {}}, "caveats": ["The potential feels no long-range field, and it sets where the ions near the interface end up, and so the interface's dipole. Melting eight pairs again in r²SCAN moved their mean barriers by up to 0.7 eV, and the standard errors leave that out.", "A stack has a gap if r²SCAN gives it over 0.3 eV at its one k-point. The others are averaged in, and the mean is unsound if they are the majority.", "By our own rule, a cell is partly crystallised if its cations' strongest Bragg peak is over half a perfect crystal's. Glassy ones have 0.15 to 0.4 of it, and some lie between.", "The hybrid's gaps of these glasses can miss those of real films by about 2 eV either way. Silica's is 9.9 eV against a measured 8.9 (Afanas'ev and Stesmans, 2000)."], "this_stack": {"electron_barrier_ev": 1.921, "hole_barrier_ev": 2.928, "r2scan_gap_at_one_k_point_ev": 1.427}, "mean_of_all_stacks": {"electron_barrier_ev": 1.833, "hole_barrier_ev": 3.016, "percent_with_a_gap": 100.0}, "partly_crystallised": false, "strongest_bragg_peak_of_the_cations": 0.186, "mean_atom_of_the_channel_faces": {"bonds_to_insulator_anions": 2.25, "bonds_to_insulator_cations": 0.0, "bonds_along_the_face": 0.0, "share_with_under_four_bonds": 0.0}, "largest_force_left_ev_angstrom": 0.235, "quench_ps": 13.8, "structure_from_learned_potential": {"lattice_angstrom": [[11.782, 0.0, 0.0], [0.0, 11.782, 0.0], [0.0, 0.0, 33.306]], "sites_fractional": [["Ga", 0.9932, 0.0399, 0.4422], ["In", 0.3196, 0.2834, 0.4536], ["Ga", 0.9631, 0.4743, 0.4407], ["In", 0.2399, 0.7821, 0.4503], ["Ga", 0.5304, 0.0182, 0.4261], ["In", 0.7317, 0.2601, 0.4342], ["Ga", 0.4894, 0.5347, 0.4519], ["In", 0.7184, 0.7126, 0.4365], ["As", 0.1262, 0.3705, 0.4069], ["As", 0.3899, 0.1416, 0.3965], ["As", 0.1063, 0.8942, 0.4019], ["As", 0.3728, 0.6443, 0.4036], ["As", 0.5933, 0.3894, 0.3961], ["As", 0.884, 0.1457, 0.3935], ["As", 0.6158, 0.861, 0.3902], ["As", 0.8869, 0.626, 0.3966], ["Ga", 0.0118, 0.2603, 0.3541], ["In", 0.249, 0.0034, 0.355], ["Ga", 0.0029, 0.7569, 0.3546], ["In", 0.247, 0.5019, 0.3578], ["Ga", 0.5061, 0.2577, 0.3507], ["In", 0.7565, 0.0033, 0.353], ["Ga", 0.4904, 0.7435, 0.3515], ["In", 0.7467, 0.496, 0.354], ["As", 0.1151, 0.125, 0.3095], ["As", 0.385, 0.375, 0.3095], ["As", 0.1151, 0.625, 0.3095], ["As", 0.385, 0.875, 0.3095], ["As", 0.6151, 0.125, 0.3095], ["As", 0.885, 0.375, 0.3095], ["As", 0.6151, 0.625, 0.3095], ["As", 0.885, 0.875, 0.3095], ["Ga", 0.0, 0.0, 0.2653], ["In", 0.25, 0.25, 0.2653], ["Ga", 0.0, 0.5, 0.2653], ["In", 0.25, 0.75, 0.2653], ["Ga", 0.5, 0.0, 0.2653], ["In", 0.75, 0.25, 0.2653], ["Ga", 0.5, 0.5, 0.2653], ["In", 0.75, 0.75, 0.2653], ["As", 0.1151, 0.375, 0.2211], ["As", 0.385, 0.125, 0.2211], ["As", 0.1151, 0.875, 0.2211], ["As", 0.385, 0.625, 0.2211], ["As", 0.6151, 0.375, 0.2211], ["As", 0.885, 0.125, 0.2211], ["As", 0.6151, 0.875, 0.2211], ["As", 0.885, 0.625, 0.2211], ["Ga", 0.0, 0.25, 0.1769], ["In", 0.25, 0.0, 0.1769], ["Ga", 0.0, 0.75, 0.1769], ["In", 0.25, 0.5, 0.1769], ["Ga", 0.5, 0.25, 0.1769], ["In", 0.75, 0.0, 0.1769], ["Ga", 0.5, 0.75, 0.1769], ["In", 0.75, 0.5, 0.1769], ["As", 0.1151, 0.125, 0.1327], ["As", 0.385, 0.375, 0.1327], ["As", 0.1151, 0.625, 0.1327], ["As", 0.385, 0.875, 0.1327], ["As", 0.6151, 0.125, 0.1327], ["As", 0.885, 0.375, 0.1327], ["As", 0.6151, 0.625, 0.1327], ["As", 0.885, 0.875, 0.1327], ["Ga", 0.0021, 0.9982, 0.0901], ["In", 0.2507, 0.2509, 0.0867], ["Ga", 0.9973, 0.4967, 0.0871], ["In", 0.2448, 0.7546, 0.0873], ["Ga", 0.496, 0.0051, 0.0873], ["In", 0.7482, 0.2532, 0.0862], ["Ga", 0.4967, 0.5042, 0.0892], ["In", 0.7474, 0.7517, 0.0869], ["As", 0.1257, 0.3866, 0.04], ["As", 0.3748, 0.1187, 0.0399], ["As", 0.1086, 0.8789, 0.0423], ["As", 0.3842, 0.6309, 0.0449], ["As", 0.6076, 0.3846, 0.0429], ["As", 0.8946, 0.1238, 0.0463], ["As", 0.6206, 0.8923, 0.0426], ["As", 0.8694, 0.6101, 0.0437], ["Ga", 0.0298, 0.2351, 0.0035], ["In", 0.2204, 0.0128, 0.991], ["Ga", 0.973, 0.7498, 0.005], ["In", 0.2759, 0.4974, 0.9934], ["Ga", 0.4753, 0.2694, 0.0022], ["In", 0.7989, 0.9705, 0.0004], ["Ga", 0.5052, 0.7632, 0.0036], ["In", 0.7003, 0.5401, 0.9943], ["O", 0.5358, 0.7067, 0.8834], ["Y", 0.9998, 0.3451, 0.7387], ["O", 0.8619, 0.0295, 0.9453], ["O", 0.5706, 0.6477, 0.9712], ["Nb", 0.1195, 0.1555, 0.7927], ["Y", 0.3232, 0.4812, 0.5371], ["O", 0.9687, 0.7248, 0.5642], ["O", 0.4126, 0.6421, 0.5796], ["O", 0.4123, 0.2069, 0.6173], ["Nb", 0.8889, 0.0324, 0.6517], ["O", 0.3792, 0.4098, 0.6833], ["O", 0.2316, 0.3245, 0.5099], ["O", 0.364, 0.1861, 0.7205], ["O", 0.4441, 0.9301, 0.8677], ["O", 0.1222, 0.4118, 0.6923], ["O", 0.3688, 0.7427, 0.6825], ["Y", 0.3993, 0.5861, 0.6428], ["Nb", 0.2762, 0.7603, 0.7409], ["O", 0.4288, 0.7, 0.7553], ["O", 0.6868, 0.0498, 0.5349], ["O", 0.2008, 0.0995, 0.5641], ["O", 0.0341, 0.2638, 0.5481], ["O", 0.5382, 0.8456, 0.5467], ["Nb", 0.9007, 0.1678, 0.9262], ["Nb", 0.6392, 0.0236, 0.7892], ["O", 0.1993, 0.228, 0.6362], ["Nb", 0.052, 0.3549, 0.8557], ["O", 0.3233, 0.0553, 0.9387], ["O", 0.6403, 0.5736, 0.4652], ["O", 0.8433, 0.3857, 0.4561], ["O", 0.5534, 0.2566, 0.9531], ["O", 0.8316, 0.4815, 0.5664], ["O", 0.8776, 0.996, 0.4778], ["Y", 0.9088, 0.7727, 0.6243], ["Y", 0.6091, 0.9747, 0.5933], ["O", 0.363, 0.2737, 0.8915], ["O", 0.0518, 0.6795, 0.9638], ["O", 0.3015, 0.3654, 0.7701], ["O", 0.2506, 0.7939, 0.7953], ["O", 0.6602, 0.6043, 0.7229], ["O", 0.9778, 0.8236, 0.7782], ["Y", 0.7525, 0.466, 0.5063], ["Nb", 0.5518, 0.5958, 0.7623], ["O", 0.1743, 0.2429, 0.8405], ["Y", 0.923, 0.3298, 0.5984], ["O", 0.5183, 0.1445, 0.7745], ["O", 0.5153, 0.868, 0.6347], ["O", 0.3211, 0.7551, 0.8902], ["O", 0.9864, 0.6211, 0.6567], ["Nb", 0.4475, 0.6705, 0.9245], ["O", 0.7796, 0.4192, 0.6403], ["O", 0.3256, 0.1241, 0.4946], ["Nb", 0.2004, 0.3941, 0.6397], ["Y", 0.1024, 0.8674, 0.8278], ["O", 0.8218, 0.3505, 0.7192], ["O", 0.3741, 0.3622, 0.9723], ["Y", 0.5505, 0.314, 0.6319], ["O", 0.6773, 0.0742, 0.4418], ["O", 0.5723, 0.2914, 0.7003], ["O", 0.0392, 0.0325, 0.8071], ["O", 0.7353, 0.9046, 0.7653], ["Y", 0.8188, 0.5643, 0.6929], ["O", 0.4555, 0.509, 0.9183], ["O", 0.9404, 0.5492, 0.4923], ["O", 0.7489, 0.1395, 0.6758], ["O", 0.7644, 0.2278, 0.9051], ["O", 0.1211, 0.3607, 0.9038], ["Nb", 0.0957, 0.5892, 0.6949], ["Nb", 0.7512, 0.3825, 0.895], ["O", 0.2103, 0.9832, 0.8718], ["O", 0.9086, 0.9982, 0.7095], ["O", 0.3669, 0.5769, 0.8209], ["O", 0.0044, 0.2879, 0.8005], ["Nb", 0.7247, 0.9787, 0.4861], ["O", 0.2724, 0.0808, 0.7873], ["O", 0.3064, 0.913, 0.7281], ["Nb", 0.5161, 0.6921, 0.5421], ["O", 0.9226, 0.2772, 0.9653], ["O", 0.2736, 0.6109, 0.9444], ["O", 0.5192, 0.9827, 0.481], ["O", 0.1954, 0.8664, 0.9458], ["O", 0.432, 0.6299, 0.4998], ["O", 0.0067, 0.1768, 0.8855], ["O", 0.7806, 0.9402, 0.6223], ["Nb", 0.1591, 0.7234, 0.9265], ["O", 0.4899, 0.9991, 0.7045], ["O", 0.5644, 0.5045, 0.6304], ["O", 0.4922, 0.9339, 0.7856], ["Nb", 0.0391, 0.6434, 0.5237], ["Y", 0.2019, 0.1783, 0.9042], ["Nb", 0.7121, 0.5237, 0.6034], ["Nb", 0.8747, 0.8683, 0.7405], ["O", 0.8548, 0.7577, 0.7017], ["O", 0.43, 0.812, 0.9571], ["O", 0.4103, 0.4196, 0.4775], ["O", 0.5125, 0.4388, 0.7609], ["O", 0.6764, 0.0341, 0.8383], ["O", 0.1003, 0.7335, 0.4851], ["O", 0.0812, 0.4204, 0.6085], ["O", 0.3259, 0.4323, 0.6033], ["Nb", 0.3295, 0.9272, 0.9032], ["O", 0.8889, 0.4023, 0.8655], ["O", 0.1645, 0.5631, 0.5398], ["O", 0.9982, 0.9286, 0.6382], ["O", 0.7503, 0.4696, 0.9395], ["O", 0.2193, 0.5655, 0.656], ["O", 0.2977, 0.9857, 0.6443], ["Nb", 0.4095, 0.8992, 0.6727], ["O", 0.0986, 0.1901, 0.7395], ["O", 0.8467, 0.8136, 0.9858], ["O", 0.9764, 0.5353, 0.7301], ["O", 0.1137, 0.1443, 0.9678], ["Nb", 0.3917, 0.9945, 0.5152], ["Nb", 0.7167, 0.2312, 0.7171], ["Nb", 0.257, 0.5007, 0.796], ["O", 0.6254, 0.1618, 0.599], ["O", 0.7617, 0.651, 0.6309], ["Nb", 0.6743, 0.2275, 0.548], ["O", 0.9364, 0.1672, 0.6304], ["O", 0.2218, 0.5847, 0.75], ["O", 0.6019, 0.3772, 0.8774], ["O", 0.1405, 0.7414, 0.7099], ["Nb", 0.2919, 0.1153, 0.6115], ["O", 0.0849, 0.122, 0.4764], ["O", 0.6469, 0.6052, 0.5517], ["Nb", 0.4721, 0.3495, 0.9172], ["Y", 0.4453, 0.7705, 0.8294], ["O", 0.6015, 0.6591, 0.8073], ["O", 0.8214, 0.2495, 0.5512], ["Nb", 0.1436, 0.1942, 0.5219], ["O", 0.1252, 0.4812, 0.828], ["Nb", 0.4184, 0.3315, 0.7288], ["O", 0.6591, 0.2842, 0.4939], ["O", 0.3034, 0.8738, 0.4994], ["O", 0.0872, 0.7452, 0.8778], ["Nb", 0.4, 0.0506, 0.7562], ["O", 0.6248, 0.3707, 0.57], ["O", 0.736, 0.1445, 0.7623], ["O", 0.7148, 0.8233, 0.4858], ["O", 0.4156, 0.0271, 0.5701]]}, "structure_after_r2scan": {"lattice_angstrom": [[11.782, 0.0, 0.0], [0.0, 11.782, 0.0], [0.0, 0.0, 33.306]], "sites_fractional": [["Ga", 0.9999, 0.0314, 0.4412], ["In", 0.3046, 0.2774, 0.4523], ["Ga", 0.9591, 0.4719, 0.4417], ["In", 0.2425, 0.7768, 0.4524], ["Ga", 0.5265, 0.0141, 0.4276], ["In", 0.7301, 0.2538, 0.436], ["Ga", 0.4838, 0.5243, 0.4544], ["In", 0.7107, 0.6975, 0.4387], ["As", 0.1225, 0.3691, 0.4074], ["As", 0.3886, 0.1386, 0.3963], ["As", 0.1093, 0.8857, 0.4019], ["As", 0.3753, 0.6415, 0.405], ["As", 0.5934, 0.386, 0.3978], ["As", 0.8867, 0.143, 0.3949], ["As", 0.6169, 0.8567, 0.3921], ["As", 0.8837, 0.623, 0.3977], ["Ga", 0.01, 0.2586, 0.354], ["In", 0.2489, 0.0012, 0.3552], ["Ga", 0.0014, 0.7541, 0.3546], ["In", 0.2472, 0.5013, 0.3585], ["Ga", 0.5047, 0.256, 0.3513], ["In", 0.756, 0.0021, 0.3542], ["Ga", 0.4904, 0.7432, 0.352], ["In", 0.745, 0.494, 0.3542], ["As", 0.1151, 0.125, 0.3095], ["As", 0.385, 0.375, 0.3095], ["As", 0.1151, 0.625, 0.3095], ["As", 0.385, 0.875, 0.3095], ["As", 0.6151, 0.125, 0.3095], ["As", 0.885, 0.375, 0.3095], ["As", 0.6151, 0.625, 0.3095], ["As", 0.885, 0.875, 0.3095], ["Ga", 0.0, 0.0, 0.2653], ["In", 0.25, 0.25, 0.2653], ["Ga", 0.0, 0.5, 0.2653], ["In", 0.25, 0.75, 0.2653], ["Ga", 0.5, 0.0, 0.2653], ["In", 0.75, 0.25, 0.2653], ["Ga", 0.5, 0.5, 0.2653], ["In", 0.75, 0.75, 0.2653], ["As", 0.1151, 0.375, 0.2211], ["As", 0.385, 0.125, 0.2211], ["As", 0.1151, 0.875, 0.2211], ["As", 0.385, 0.625, 0.2211], ["As", 0.6151, 0.375, 0.2211], ["As", 0.885, 0.125, 0.2211], ["As", 0.6151, 0.875, 0.2211], ["As", 0.885, 0.625, 0.2211], ["Ga", 0.0, 0.25, 0.1769], ["In", 0.25, 0.0, 0.1769], ["Ga", 0.0, 0.75, 0.1769], ["In", 0.25, 0.5, 0.1769], ["Ga", 0.5, 0.25, 0.1769], ["In", 0.75, 0.0, 0.1769], ["Ga", 0.5, 0.75, 0.1769], ["In", 0.75, 0.5, 0.1769], ["As", 0.1151, 0.125, 0.1327], ["As", 0.385, 0.375, 0.1327], ["As", 0.1151, 0.625, 0.1327], ["As", 0.385, 0.875, 0.1327], ["As", 0.6151, 0.125, 0.1327], ["As", 0.885, 0.375, 0.1327], ["As", 0.6151, 0.625, 0.1327], ["As", 0.885, 0.875, 0.1327], ["Ga", 0.004, 0.9958, 0.0899], ["In", 0.2546, 0.2466, 0.0872], ["Ga", 0.0012, 0.4934, 0.0875], ["In", 0.2487, 0.7501, 0.0873], ["Ga", 0.5, 0.0005, 0.0879], ["In", 0.7513, 0.2506, 0.0864], ["Ga", 0.5004, 0.5012, 0.0889], ["In", 0.7503, 0.7487, 0.087], ["As", 0.1301, 0.3813, 0.0406], ["As", 0.3778, 0.1098, 0.0416], ["As", 0.1102, 0.8727, 0.0431], ["As", 0.3875, 0.6254, 0.0444], ["As", 0.6121, 0.3798, 0.0429], ["As", 0.8975, 0.1216, 0.046], ["As", 0.6255, 0.89, 0.0422], ["As", 0.8719, 0.6033, 0.0446], ["Ga", 0.0398, 0.226, 0.0042], ["In", 0.2262, 0.0021, 0.9922], ["Ga", 0.9782, 0.7411, 0.0059], ["In", 0.2863, 0.4809, 0.9941], ["Ga", 0.4816, 0.2563, 0.0046], ["In", 0.807, 0.9643, 0.0001], ["Ga", 0.5112, 0.7571, 0.0045], ["In", 0.7089, 0.5311, 0.9937], ["O", 0.5435, 0.6813, 0.885], ["Y", 0.0062, 0.3044, 0.7362], ["O", 0.8813, 0.0232, 0.9465], ["O", 0.5791, 0.6419, 0.973], ["Nb", 0.1548, 0.1377, 0.7906], ["Y", 0.3183, 0.4679, 0.5369], ["O", 0.9715, 0.713, 0.5675], ["O", 0.434, 0.6119, 0.58], ["O", 0.4582, 0.1771, 0.6283], ["Nb", 0.8935, 0.0053, 0.6566], ["O", 0.3711, 0.3766, 0.6814], ["O", 0.2208, 0.3088, 0.5122], ["O", 0.3903, 0.1507, 0.7196], ["O", 0.4622, 0.9072, 0.8716], ["O", 0.1305, 0.3796, 0.6906], ["O", 0.3846, 0.7109, 0.6827], ["Y", 0.4133, 0.5471, 0.6419], ["Nb", 0.2895, 0.7379, 0.7419], ["O", 0.4465, 0.6927, 0.7583], ["O", 0.7044, 0.029, 0.5328], ["O", 0.2535, 0.07, 0.5598], ["O", 0.0548, 0.1989, 0.5602], ["O", 0.5563, 0.8093, 0.5486], ["Nb", 0.9197, 0.1602, 0.9266], ["Nb", 0.6664, 0.9914, 0.7953], ["O", 0.2321, 0.2014, 0.6305], ["Nb", 0.0718, 0.3339, 0.8541], ["O", 0.3381, 0.0399, 0.9418], ["O", 0.6314, 0.5691, 0.4738], ["O", 0.8426, 0.3798, 0.4576], ["O", 0.5644, 0.239, 0.9563], ["O", 0.846, 0.4571, 0.5713], ["O", 0.879, 0.9778, 0.4727], ["Y", 0.919, 0.7483, 0.6284], ["Y", 0.6304, 0.9441, 0.5906], ["O", 0.381, 0.2554, 0.8933], ["O", 0.0643, 0.6683, 0.967], ["O", 0.2979, 0.316, 0.7695], ["O", 0.2624, 0.7739, 0.7958], ["O", 0.6691, 0.5655, 0.7275], ["O", 0.9989, 0.8064, 0.7814], ["Y", 0.7608, 0.4511, 0.5109], ["Nb", 0.5552, 0.5744, 0.7648], ["O", 0.1958, 0.2201, 0.8412], ["Y", 0.9337, 0.2985, 0.5992], ["O", 0.5657, 0.1128, 0.7665], ["O", 0.5379, 0.8358, 0.6334], ["O", 0.3308, 0.7371, 0.8919], ["O", 0.9991, 0.5979, 0.6602], ["Nb", 0.4559, 0.651, 0.9268], ["O", 0.7959, 0.3882, 0.6453], ["O", 0.3323, 0.1215, 0.4903], ["Nb", 0.2115, 0.3637, 0.6386], ["Y", 0.123, 0.8517, 0.8317], ["O", 0.8162, 0.3146, 0.7312], ["O", 0.3801, 0.3429, 0.9738], ["Y", 0.6191, 0.2643, 0.6421], ["O", 0.6721, 0.0726, 0.4432], ["O", 0.5783, 0.288, 0.7119], ["O", 0.0752, 0.0179, 0.8077], ["O", 0.7532, 0.8604, 0.7761], ["Y", 0.8298, 0.5352, 0.6975], ["O", 0.4725, 0.49, 0.9246], ["O", 0.9374, 0.5437, 0.4945], ["O", 0.7284, 0.1317, 0.6834], ["O", 0.7801, 0.2203, 0.907], ["O", 0.141, 0.3451, 0.9017], ["Nb", 0.1105, 0.5577, 0.6964], ["Nb", 0.7688, 0.3732, 0.8945], ["O", 0.2304, 0.9636, 0.8756], ["O", 0.9012, 0.9712, 0.7135], ["O", 0.3774, 0.558, 0.8231], ["O", 0.0333, 0.2663, 0.7982], ["Nb", 0.728, 0.9635, 0.4825], ["O", 0.3076, 0.0577, 0.7866], ["O", 0.3263, 0.8899, 0.7281], ["Nb", 0.5315, 0.6601, 0.54], ["O", 0.9403, 0.2732, 0.9644], ["O", 0.2853, 0.5955, 0.9455], ["O", 0.516, 0.9727, 0.4826], ["O", 0.2089, 0.8514, 0.9491], ["O", 0.422, 0.6125, 0.5014], ["O", 0.0233, 0.1638, 0.8849], ["O", 0.7898, 0.9102, 0.6273], ["Nb", 0.1705, 0.7101, 0.9291], ["O", 0.5192, 0.9515, 0.706], ["O", 0.5811, 0.4633, 0.6354], ["O", 0.5118, 0.914, 0.7903], ["Nb", 0.0395, 0.6358, 0.5253], ["Y", 0.2196, 0.1589, 0.9046], ["Nb", 0.7242, 0.4949, 0.6079], ["Nb", 0.8867, 0.839, 0.7461], ["O", 0.8663, 0.7249, 0.7092], ["O", 0.4399, 0.8022, 0.9563], ["O", 0.4018, 0.406, 0.4774], ["O", 0.4734, 0.4333, 0.7629], ["O", 0.689, 0.0131, 0.8452], ["O", 0.1044, 0.7263, 0.4876], ["O", 0.0893, 0.3896, 0.6083], ["O", 0.3278, 0.4137, 0.6013], ["Nb", 0.3507, 0.9082, 0.9081], ["O", 0.9088, 0.3842, 0.8647], ["O", 0.1601, 0.5508, 0.5416], ["O", 0.0067, 0.9083, 0.6435], ["O", 0.7654, 0.4598, 0.9392], ["O", 0.2289, 0.5378, 0.6568], ["O", 0.3301, 0.9625, 0.6435], ["Nb", 0.4339, 0.8628, 0.6716], ["O", 0.1165, 0.1576, 0.7375], ["O", 0.8535, 0.8068, 0.986], ["O", 0.9909, 0.4973, 0.7307], ["O", 0.1232, 0.1347, 0.9681], ["Nb", 0.3893, 0.9955, 0.5163], ["Nb", 0.7094, 0.1972, 0.7321], ["Nb", 0.2855, 0.4679, 0.7941], ["O", 0.6708, 0.1269, 0.6001], ["O", 0.7745, 0.6218, 0.6362], ["Nb", 0.6979, 0.2034, 0.5482], ["O", 0.9311, 0.1487, 0.64], ["O", 0.2479, 0.5558, 0.7491], ["O", 0.6171, 0.3623, 0.8791], ["O", 0.1534, 0.7127, 0.7127], ["Nb", 0.3401, 0.0928, 0.6116], ["O", 0.0908, 0.1013, 0.479], ["O", 0.6587, 0.5706, 0.5566], ["Nb", 0.4895, 0.3309, 0.9193], ["Y", 0.453, 0.7474, 0.8322], ["O", 0.6092, 0.6249, 0.8108], ["O", 0.8447, 0.235, 0.5451], ["Nb", 0.1596, 0.1648, 0.5245], ["O", 0.1529, 0.4553, 0.8252], ["Nb", 0.4156, 0.3046, 0.7269], ["O", 0.6623, 0.2737, 0.4976], ["O", 0.3043, 0.8728, 0.5011], ["O", 0.0964, 0.7329, 0.8811], ["Nb", 0.429, 0.0164, 0.7545], ["O", 0.6558, 0.3365, 0.5772], ["O", 0.7759, 0.0989, 0.7701], ["O", 0.7165, 0.8089, 0.4871], ["O", 0.4562, 0.0202, 0.5695]]}, "definitions": "The barrier for holes is the channel's valence edge less the insulator's, and that for electrons is the insulator's conduction edge less the channel's. By our own rule, the glass's valence edge passes over one filled level for every 20 anions, which in oxides usually puts it 0.2 to 0.7 eV under the highest, and with nitrogen can put it further. Its conduction edge passes over up to as many empty levels that are spread over fewer than ten atoms.", "run_times": ["r²SCAN and HSE06 on the channel's crystal in our DFT code (8 atoms): 279 s on 16 vCPUs (AMD EPYC).", "melt, quench and vibrations of the glass with PET-MAD, 6 runs (96 atoms): 1,272 to 2,808 s each on 4 vCPUs (AMD EPYC, Intel Xeon).", "r²SCAN relaxation of the glass in our DFT code, 6 runs (96 atoms): 210 to 932 s each on 16 vCPUs (AMD EPYC, Intel Xeon).", "levels of the glass in our DFT code, once with HSE06 and twice with dielectric-dependent PBE0, 6 runs (96 atoms): 235 to 480 s each on 16 vCPUs (AMD EPYC, Intel Xeon).", "melt and quench of the insulator on the channel with PET-MAD, 10 runs (228 atoms): 1,077 to 1,398 s each on 16 vCPUs (AMD EPYC).", "r²SCAN relaxation of the stack in our DFT code, 10 runs (228 atoms): 304 to 681 s each on 16 vCPUs (AMD EPYC, Intel Xeon)."]}